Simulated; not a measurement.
{"material": "amorphous SiO₂/largely crystalline HfO₂ with an oxide layer of Ce, at 10.9×10¹⁴ cations/cm²", "family": "thinner and thicker dipole layers between amorphous silica and largely crystalline hafnia", "design": {"dopant": "Ce", "codopant": null, "share": 50, "cations": 12}, "added_cations_1e14_per_cm2": {"Ce": 10.88}, "method": "Learned potentials made this structure. NEP89 quenched the two films, and PET-MAD relaxed them, and then, with every mass set to 25 u, melted the middle of the stack at 5000 K, held it at 3200 K for 4.5 ps, cooled it to 1400 K in 9 ps and then to 100 K, and relaxed it. r²SCAN at 500 eV (PAW, Γ point, dipole correction) then relaxed it for up to 12 steps, towards 0.12 eV/Å. Atoms tagged 0 stayed where the potentials put them, and those tagged 2 moved as one body. The undoped stacks' and crystalline oxides' values were calculated beforehand in the DFT code, with the same PAW files. A threshold shift is the vacuum step of a blank, which is the same stack with a layer of HfO₂, less this stack's. The blank's layer has as many cations as this one. What HSE06 adds to the blank is taken from a blank with eight. No cell was tested for whether bonds still join the silica to the hafnia.", "check_against_measurements": "At this dose the method failed its check. With La, Al and Y, mean shifts from the blank were 0.37 V off, where predicting no shift gives 0.29, though the three came out in the measured order. From the stack with no layer, which wasn't the check's zero, they were 0.20 V off. The measured values were interpolated or scaled from other doses, and the other elements and quantities are unchecked at this one. No measured shift was compared for Ce.", "limits": "There is no silicon channel, gate metal or fixed charge, and the layer was put at the interface by hand. The potentials have no explicit long-range electrostatics. PET-MAD's energies favour large dipoles more than r²SCAN's do, so it probably exaggerates differences between layers. The slab's free faces can set its gap. The melt's height is fixed by an assumed volume for each oxide, which the added thickness mostly repeats.", "note": "This is one small glass. Its step scatters from glass to glass by 0.6 to 1.2 V, depending on the layer, so only the mean of many is a prediction. A state's shares are as the DFT code divides it among the atoms, and another division would give other shares.", "zero_of_the_shifts": "The blank only adds HfO₂ to HfO₂, which should shift nothing, yet its vacuum step lies 0.41 ± 0.05 V from that of the stack with no layer, for an unknown cause. So the zero of these shifts is unsure by about that much, and those from the blank were mostly more negative than the measured ones.", "threshold_shift_of_all_cells_V": {"mean": -0.742, "standard_error": 0.063, "cells": 125, "mean_from_the_stack_with_no_layer": -0.341}, "r2SCAN": {"vacuum_step_hafnia_less_silica_eV": -0.698, "slab_gap_eV": 1.235, "highest_filled_state_shares": {"O": 0.94, "Si": 0.0, "Hf": 0.04, "Ce": 0.02}, "lowest_empty_state_shares": {"O": 0.03, "Si": 0.0, "Hf": 0.0, "Ce": 0.97}, "threshold_shift_V": -0.002, "largest_force_left_eV_per_angstrom": 0.911, "dopants": {"Ce": {"effective_coordination_number": 5.6, "oxygen_bond_angstrom": 2.282, "share_of_its_oxygens_on_Si": 0.33, "share_of_its_oxygens_on_Hf": 0.59}}, "Si_O_Si_bridges": 42, "oxygens_on_one_Si": 13, "O_O_bonds": 0}, "structure_from_the_learned_potentials": {"cell_angstrom": [10.5, 10.5, 31.0], "elements": "O O O O O O Si Si O Si Si O Si Si O O O Si O O O O O Si O Si O O O O O O Si O O Si Si Si O Si O O O O Si O O O Si O O Si Si Si O Si O O O Si O Si O O O Si O O O Si O O O Hf O Hf O O Hf O O O O O Hf Hf O O O O O O Hf O Hf O O O O Hf O O O O O O Hf Hf Hf Hf O O Hf O O O Hf Hf O O O Hf O O O Hf Hf Hf O Hf O O O Hf Hf O O Hf O O O O O Hf Ce O Ce O O Ce O Ce Ce Ce O O O O Ce Ce O O O Ce O Ce O O Ce O O O O O O O O Ce O O", "tags": "010010110101110000001111100001100101110110010101000011100010001111111111211221122212122212112112111122211112121122222122212122222121121112112111111111111111111111111111111111111111", "positions_angstrom": [[6.141, 8.973, 7.469], [0.001, 2.255, 12.117], [9.391, 1.949, 9.229], [10.166, 5.298, 6.423], [0.741, 7.866, 10.178], [6.963, 2.756, 8.582], [8.361, 3.209, 9.336], [0.876, 9.831, 13.766], [1.742, 6.793, 5.651], [4.85, 8.654, 10.485], [8.683, 5.002, 7.029], [8.745, 0.428, 11.278], [5.198, 2.014, 12.494], [3.327, 10.304, 12.676], [5.403, 3.307, 6.624], [3.148, 7.397, 7.828], [1.824, 9.548, 8.152], [3.17, 6.574, 6.423], [3.683, 3.306, 8.602], [4.172, 9.455, 9.219], [6.454, 8.632, 10.806], [0.153, 9.466, 12.365], [8.873, 7.725, 11.558], [3.507, 3.175, 10.185], [4.422, 7.117, 10.316], [0.199, 6.823, 6.174], [8.494, 9.266, 6.745], [4.538, 7.1, 5.695], [6.724, 8.22, 5.174], [2.003, 2.696, 10.445], [3.954, 7.614, 19.284], [7.877, 6.436, 6.808], [0.592, 8.653, 8.739], [3.714, 4.739, 10.674], [10.077, 9.801, 9.223], [9.027, 0.42, 9.703], [10.498, 7.993, 11.656], [7.394, 8.207, 12.092], [7.638, 0.006, 8.984], [9.669, 3.675, 11.931], [4.168, 9.254, 11.81], [3.407, 5.007, 6.675], [8.854, 4.558, 8.603], [0.267, 4.746, 11.512], [5.357, 8.448, 6.112], [0.245, 9.028, 15.028], [4.016, 9.436, 6.454], [4.34, 0.891, 13.311], [8.147, 7.855, 5.963], [7.968, 3.675, 6.344], [6.979, 1.038, 6.636], [7.304, 10.127, 7.457], [1.623, 2.109, 11.932], [5.014, 5.635, 10.121], [7.571, 9.506, 13.074], [4.506, 4.257, 7.59], [0.11, 7.644, 7.575], [5.345, 5.358, 8.504], [8.926, 3.969, 13.353], [3.329, 9.028, 7.903], [9.567, 7.525, 5.195], [6.842, 2.643, 6.972], [8.373, 3.531, 10.925], [6.608, 9.162, 15.921], [2.217, 0.596, 11.803], [7.997, 0.552, 12.714], [5.216, 3.4, 13.317], [5.376, 1.1, 17.903], [6.254, 5.29, 11.055], [6.525, 2.103, 17.297], [0.816, 7.065, 12.68], [2.505, 9.408, 13.763], [10.222, 3.648, 25.824], [1.706, 6.64, 21.761], [1.513, 4.856, 17.78], [10.22, 10.338, 24.299], [4.97, 9.22, 24.011], [6.63, 5.152, 22.161], [6.457, 3.845, 20.245], [4.97, 6.498, 23.812], [4.971, 3.968, 24.002], [6.718, 3.649, 25.821], [1.269, 4.744, 14.767], [8.47, 9.223, 24.006], [5.173, 1.044, 21.642], [6.72, 5.087, 24.292], [10.223, 6.454, 25.764], [10.218, 1.205, 25.776], [6.645, 2.489, 21.818], [1.469, 9.218, 24.007], [10.067, 0.183, 22.204], [5.242, 9.848, 20.43], [1.469, 7.746, 25.396], [1.344, 8.294, 20.552], [3.192, 9.156, 20.334], [8.471, 3.973, 24.01], [6.872, 0.017, 22.24], [9.081, 7.996, 20.672], [7.301, 5.838, 19.751], [10.449, 8.233, 19.044], [4.978, 1.247, 23.815], [8.47, 6.5, 23.809], [3.217, 8.894, 25.826], [9.26, 9.388, 17.914], [6.852, 7.707, 21.807], [9.926, 2.835, 18.599], [8.345, 6.191, 21.501], [1.47, 2.499, 25.4], [7.466, 9.264, 20.686], [4.97, 7.747, 25.399], [9.832, 6.33, 18.553], [7.846, 1.165, 17.075], [10.222, 5.085, 24.292], [3.221, 6.452, 25.768], [1.475, 6.495, 23.81], [10.218, 8.895, 25.823], [3.22, 10.332, 24.298], [3.389, 5.669, 18.445], [6.72, 6.455, 25.767], [6.721, 8.896, 25.824], [8.471, 1.253, 23.815], [1.161, 1.051, 21.327], [1.472, 3.966, 24.006], [5.851, 2.693, 15.937], [3.222, 3.646, 25.823], [3.221, 5.084, 24.293], [8.469, 7.75, 25.394], [4.972, 2.501, 25.397], [3.223, 1.204, 25.767], [8.605, 1.867, 21.788], [1.466, 1.246, 23.818], [8.737, 0.971, 14.085], [3.838, 5.917, 13.706], [6.72, 10.338, 24.3], [9.486, 0.924, 18.423], [4.82, 2.326, 20.168], [3.354, 7.959, 21.991], [8.471, 2.5, 25.401], [0.482, 0.096, 19.604], [10.331, 5.672, 21.951], [6.725, 1.206, 25.775], [2.002, 2.377, 19.872], [4.792, 5.071, 19.882], [3.5, 1.987, 18.559], [8.569, 9.561, 15.738], [3.11, 0.294, 21.833], [4.839, 7.231, 15.146], [4.586, 2.248, 10.986], [1.978, 5.683, 20.017], [6.822, 4.932, 13.134], [8.246, 0.718, 20.124], [0.492, 5.998, 16.386], [0.316, 4.141, 19.798], [4.986, 6.58, 21.491], [3.208, 5.356, 22.25], [8.505, 3.875, 20.83], [2.363, 3.088, 12.983], [8.775, 7.123, 16.162], [7.628, 6.223, 17.638], [2.038, 5.325, 12.687], [1.286, 8.07, 17.539], [10.477, 0.863, 16.616], [1.025, 0.886, 14.202], [5.336, 9.254, 17.867], [6.694, 7.147, 13.1], [1.93, 10.154, 16.598], [3.136, 10.367, 18.662], [6.032, 5.32, 15.102], [4.119, 3.835, 15.506], [3.452, 5.956, 16.366], [2.736, 1.645, 16.648], [9.609, 4.13, 16.179], [5.674, 6.992, 17.2], [3.847, 8.985, 16.261], [7.005, 8.539, 18.88], [6.883, 3.329, 18.333], [0.025, 2.643, 21.616], [10.312, 2.656, 15.031], [6.709, 1.476, 12.377], [3.995, 3.799, 17.735]]}, "structure_after_r2SCAN": {"cell_angstrom": [10.5, 10.5, 31.0], "elements": "O O O O O O Si Si O Si Si O Si Si O O O Si O O O O O Si O Si O O O O O O Si O O Si Si Si O Si O O O O Si O O O Si O O Si Si Si O Si O O O Si O Si O O O Si O O O Si O O O Hf O Hf O O Hf O O O O O Hf Hf O O O O O O Hf O Hf O O O O Hf O O O O O O Hf Hf Hf Hf O O Hf O O O Hf Hf O O O Hf O O O Hf Hf Hf O Hf O O O Hf Hf O O Hf O O O O O Hf Ce O Ce O O Ce O Ce Ce Ce O O O O Ce Ce O O O Ce O Ce O O Ce O O O O O O O O Ce O O", "tags": "010010110101110000001111100001100101110110010101000011100010001111111111211221122212122212112112111122211112121122222122212122222121121112112111111111111111111111111111111111111111", "positions_angstrom": [[6.141, 8.973, 7.469], [0.021, 2.638, 12.235], [9.391, 1.949, 9.229], [10.166, 5.298, 6.423], [0.738, 7.815, 10.151], [6.963, 2.756, 8.582], [8.358, 3.204, 9.322], [0.818, 9.998, 13.534], [1.742, 6.793, 5.651], [4.869, 8.681, 10.471], [8.683, 5.002, 7.029], [8.882, 0.512, 11.259], [5.226, 2.017, 12.329], [3.337, 10.366, 12.574], [5.403, 3.307, 6.624], [3.148, 7.397, 7.828], [1.824, 9.548, 8.152], [3.17, 6.574, 6.423], [3.683, 3.306, 8.602], [4.172, 9.455, 9.219], [6.473, 8.753, 10.759], [0.188, 9.496, 12.154], [8.862, 7.721, 11.559], [3.475, 3.212, 10.198], [4.463, 7.145, 10.288], [0.199, 6.823, 6.174], [8.494, 9.266, 6.745], [4.538, 7.1, 5.695], [6.724, 8.22, 5.174], [1.988, 2.966, 10.738], [3.8, 8.09, 18.98], [7.877, 6.436, 6.808], [0.592, 8.653, 8.739], [3.808, 4.764, 10.664], [10.077, 9.801, 9.223], [9.041, 0.428, 9.674], [10.498, 7.959, 11.625], [7.399, 8.29, 12.036], [7.638, 0.006, 8.984], [9.588, 3.92, 11.848], [4.138, 9.209, 11.809], [3.407, 5.007, 6.675], [8.854, 4.558, 8.603], [0.059, 5.065, 11.331], [5.357, 8.448, 6.112], [0.111, 9.392, 14.847], [4.016, 9.436, 6.454], [4.406, 0.907, 13.212], [8.147, 7.855, 5.963], [7.968, 3.675, 6.344], [6.979, 1.038, 6.636], [7.304, 10.127, 7.457], [1.611, 2.131, 12.238], [5.069, 5.674, 10.097], [7.66, 9.592, 13.009], [4.506, 4.257, 7.59], [0.11, 7.644, 7.575], [5.345, 5.358, 8.504], [8.812, 4.248, 13.252], [3.329, 9.028, 7.903], [9.567, 7.525, 5.195], [6.842, 2.643, 6.972], [8.318, 3.532, 10.897], [6.282, 9.249, 15.62], [2.298, 0.718, 11.679], [8.016, 0.649, 12.605], [5.282, 3.423, 13.092], [5.322, 1.417, 17.633], [6.363, 5.411, 10.976], [6.478, 2.367, 16.978], [0.824, 7.128, 12.736], [2.431, 9.566, 13.68], [10.082, 4.064, 25.431], [1.55, 7.019, 21.363], [1.372, 5.106, 17.389], [10.08, 10.755, 23.906], [4.83, 9.637, 23.619], [6.47, 5.555, 21.729], [6.291, 4.236, 19.896], [4.829, 6.915, 23.42], [4.831, 4.385, 23.61], [6.578, 4.066, 25.429], [0.964, 4.67, 14.532], [8.33, 9.64, 23.613], [5.052, 1.426, 21.273], [6.58, 5.504, 23.9], [10.082, 6.871, 25.371], [10.078, 1.622, 25.383], [6.514, 2.877, 21.446], [1.329, 9.635, 23.614], [9.955, 0.655, 21.827], [5.081, 10.222, 20.069], [1.329, 8.163, 25.003], [1.134, 8.646, 20.141], [2.919, 9.604, 20.013], [8.331, 4.39, 23.617], [6.746, 0.414, 21.846], [8.92, 8.373, 20.245], [7.201, 6.155, 19.226], [10.266, 8.39, 18.671], [4.838, 1.664, 23.422], [8.33, 6.917, 23.417], [3.077, 9.311, 25.433], [9.49, 9.814, 17.513], [6.702, 8.078, 21.311], [9.762, 3.239, 18.171], [8.191, 6.534, 21.028], [1.33, 2.916, 25.008], [7.34, 9.683, 20.303], [4.829, 8.164, 25.006], [9.728, 6.531, 18.191], [7.85, 1.481, 16.797], [10.082, 5.502, 23.9], [3.08, 6.868, 25.375], [1.334, 6.912, 23.417], [10.078, 9.312, 25.43], [3.08, 10.749, 23.905], [3.347, 6.114, 18.027], [6.579, 6.872, 25.374], [6.58, 9.313, 25.432], [8.331, 1.67, 23.422], [1.071, 1.598, 21.089], [1.332, 4.383, 23.613], [5.838, 2.884, 15.583], [3.081, 4.062, 25.43], [3.081, 5.501, 23.9], [8.329, 8.167, 25.002], [4.832, 2.918, 25.004], [3.082, 1.62, 25.374], [8.491, 2.321, 21.434], [1.326, 1.663, 23.425], [8.651, 1.186, 13.977], [3.736, 5.778, 13.517], [6.58, 10.755, 23.907], [9.509, 1.29, 18.191], [4.69, 2.728, 19.807], [3.139, 8.394, 21.622], [8.33, 2.917, 25.008], [0.521, 0.614, 19.374], [10.188, 6.094, 21.505], [6.584, 1.622, 25.382], [1.935, 2.856, 19.527], [4.667, 5.484, 19.518], [3.425, 2.409, 18.222], [8.292, 9.687, 15.582], [2.997, 0.72, 21.482], [4.599, 7.402, 14.994], [4.572, 2.206, 10.852], [1.9, 6.143, 19.569], [6.725, 5.097, 13.09], [8.197, 1.138, 19.774], [0.436, 6.317, 16.019], [0.248, 4.54, 19.37], [4.804, 7.018, 21.112], [3.052, 5.752, 21.851], [8.349, 4.296, 20.453], [2.558, 3.114, 13.172], [8.617, 7.536, 15.943], [7.469, 6.068, 17.094], [1.97, 5.292, 12.459], [1.224, 8.292, 17.249], [10.632, 1.433, 16.382], [0.966, 1.102, 13.764], [5.147, 9.581, 17.617], [6.574, 7.309, 13.014], [1.776, 10.34, 16.379], [2.998, 10.788, 18.294], [6.048, 5.592, 15.04], [3.867, 3.692, 15.115], [2.985, 6.473, 15.988], [2.882, 2.042, 16.196], [9.152, 4.793, 15.943], [5.278, 7.07, 17.041], [3.615, 9.283, 16.052], [7.04, 9.243, 18.386], [6.768, 3.678, 17.955], [-0.112, 3.15, 21.264], [9.982, 2.983, 14.98], [6.702, 1.439, 12.118], [3.873, 4.186, 17.335]]}, "run_times": ["melt and quench of 2 cells with the learned potential PET-MAD, 64 runs (180 atoms): 2,544 to 5,465 s each on 4 vCPUs (AMD EPYC, Intel Xeon).", "r²SCAN relaxation, 127 runs (180 atoms): 558 to 12,392 s each on 16 vCPUs (AMD EPYC, Intel Xeon).", "HSE06 single point, 4 runs (180 atoms): 775 to 987 s each on 16 vCPUs (AMD EPYC, Intel Xeon)."]}